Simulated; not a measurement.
{"formula": "Mg4TeSe3", "space_group": "R3m", "property": "band gap", "method": {"name": "HSE06, without phonons or spin–orbit coupling, but for the values that name the coupling", "program": "dft", "known_error": "In our tests on 150 semiconductors to which it gave 1 to 4 eV, HSE06 missed the measured gap by 0.3 eV on average, and was up to about 1 eV too narrow in ionic ones."}, "notes": ["The change that spin–orbit coupling makes to the gap is from HSE06 made self-consistent with it.", "In our tests on 16 gaps under 4 eV, HSE06 with the coupling was 0.2 eV narrower than measured on average, and it can be 1 eV narrower in an ionic crystal."], "values": {"band_gap_eV": 2.46, "gap_type": "direct", "valence_top_at": "Γ", "conduction_bottom_at": "Γ", "least_direct_gap_eV": 2.46, "band_gap_with_spin_orbit_eV": 2.17, "least_direct_gap_with_spin_orbit_eV": 2.17}, "structure": {"cell": {"a": 4.278, "c": 42.019}, "sites": [["Mg", "3a", 0, 0, 0], ["Mg", "3a", 0, 0, 0.2403], ["Mg", "3a", 0, 0, 0.4936], ["Mg", "3a", 0, 0, 0.7467], ["Te", "3a", 0, 0, 0.3065], ["Se", "3a", 0, 0, 0.0611], ["Se", "3a", 0, 0, 0.5547], ["Se", "3a", 0, 0, 0.8078]], "relaxed_in": "r²SCAN+rVV10", "starting_structure": "a calculated one, made by putting other elements into a structure from the Materials Project or the Crystallography Open Database and relaxing it with the learned potential PET-OMat"}, "ground_state": {"method": "r²SCAN+rVV10", "program": "dft", "energy_above_hull_meV_per_atom": 38, "band_gap_eV": 2.17, "band_gap_with_spin_orbit_eV": 1.9, "magnetic_order": "none"}, "run_times": {"this_property": ["HSE06 single point with band energies (8 atoms, 49 k-points, bands at 1 k-point): 49 s on 16 vCPUs (Intel Xeon).", "HSE06 single point (8 atoms, 16 k-points): 8 s on 16 vCPUs (AMD EPYC).", "HSE06+SOC single point (8 atoms, 16 k-points): 37 s on 16 vCPUs (AMD EPYC).", "Together these used 25 vCPU-minutes."]}}